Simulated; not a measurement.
{"formula": "LaSe", "space_group": "Fm-3m", "property": "relaxed structure and ground state", "method": {"name": "LDA", "program": "dft", "in_general": "The crystal is relaxed with density functional theory in a plane-wave PAW code, using LDA, the local density approximation, with spin. DFT starts from a learned potential's guess (PET-MAD or PET-OMat) where that lies near the starting structure, and from the starting structure too where the guess goes far. A few collinear magnetic orders are tried wherever a moment survives, and the relaxation keeps the starting symmetry unless such an order lowers it. All this is at 0 K, for perfectly ordered crystals, without zero-point energy, spin–orbit coupling, a Hubbard U or long-range dispersion forces.", "caveats": ["Its PAW files were made for PBE, and in tests two programs' LDA formation energies typically differed by 0.01 eV per atom, and by 0.02 in oxides."]}, "structure": {"cell": {"a": 5.976}, "sites": [["La", "4a", 0, 0, 0], ["Se", "4b", 0.5, 0.5, 0.5]], "relaxed_in": "LDA", "starting_structure": "a measured one from the Crystallography Open Database", "before_relaxation": {"space_group": "Fm-3m", "cell": {"a": 6.044}, "sites": [["La", "4a", 0, 0, 0], ["Se", "4b", 0.5, 0.5, 0.5]]}}, "values": {"volume_Å3_per_atom": 26.68, "density_g_per_cm3": 6.78, "formation_energy_eV_per_atom": -2.053, "band_gap_eV": 0.0, "magnetic_order": "none"}, "measured": ["Measured at an unlisted temperature: a = 6.044 Å (Inorganic Materials (USSR) 5, 217, 1969; COD 1539378). The relaxed volume is 3.3% smaller."], "notes_on_the_results": {"notes": ["Relaxed LaSe: space group Fm-3m, 2 atoms in the primitive cell, 26.68 Å³ per atom, 6.78 g/cm³", "Neighbours: La has 6 Se at 2.99 Å [LaSe₆ octahedron]. Se has 6 La at 2.99 Å.", "Formation energy: −2.053 eV per atom, from double hcp La (space group P6_3/mmc) and trigonal Se (space group P3_121).", "Magnetism: no moments. No lower state came from starting with parallel spins.", "Band gap (LDA): none, so it is a metal. The density of states at the Fermi level, averaged over about 0.1 eV, is 0.63 per eV per atom."]}, "run_times": {"this_calculation": ["LDA single point, 4 runs (2 atoms): from 2 s (6×6×6 k-mesh, spin-polarised) to 3 s (1,024 k-points, spin-polarised, light settings) on 4 vCPUs (Intel Xeon), summing to 10 s.", "LDA relaxation, 2 runs (2 atoms): 5 s (12×12×12 k-mesh, 5 steps) and 12 s (16×16×16 k-mesh, 4 steps) on 4 vCPUs.", "LDA single point with band energies (2 atoms, 9×9×9 k-mesh, bands at 145 k-points): 3 s on 4 vCPUs (Intel Xeon).", "Together these used 2.0 vCPU-minutes."]}}